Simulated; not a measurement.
{"series": "the passivants of one O vacancy (at O218, a vacancy of O) in a stack of SiO₂ on the polar faces of GaN, by the passivant", "what_changes": "the passivant", "about": "These values are gathered from the members' own records, and the series may have further members that aren't given here. A pair of members is compared in the methods that have both. The methods disagree on it if two put it in opposite orders, each by more than any stated margin, and it's otherwise too close to tell if one is within that margin. Signs are counted likewise. A percentage is null where the mean size is within the margin. Agreement between methods doesn't show that they're right.", "quantities": [{"quantity": "the binding energy against the free atoms or radicals, in eV, with the Fermi level at mid-gap in GaN", "methods_and_checks": ["Plane-wave PAW DFT, with waves that fade out about a cutoff of 510 eV and end at 561, the one k-point (¼, ¼, ¼) and 0.01 eV of Gaussian smearing. The meta-GGA r²SCAN and the screened hybrid HSE06 each relaxed all the atoms, at a fixed lattice. The learned potential PET-MAD proposed the forms. Each defect is in its lowest held charge, and a group such as OH is whole unless a note says otherwise. A layer's band edges are calculated apart, in the same functional on a k-mesh, and lined up by the potential at its inner atoms. They are the bulk material's, and lack a thin layer's confinement, though a monolayer's are those of the lone sheet. A crystal's have r²SCAN's shift from spin–orbit coupling, which nothing else has, and a glass's lie in the tails of its bands. Against 10 measured activation energies of H₂'s reaction with dangling bonds and of the H's loss, with zero-point terms, HSE06 was 0.35 eV off on average (16% of their size). That missed our marks, but beat predicting no change between like cases. The others' mean misses were: HISS 0.36 eV (17%), r²SCAN 0.39 eV (18%). At the Si and Ge of a channel, its barriers counted from H₂ in the gas were on average 0.33 eV too low (21%), and its energies to free an H atom 0.48 eV too high (18%). Some of the measured barriers count from H₂ dissolved in the oxide, which could move that first error by 0.1 eV (6%) either way. Those are all in Si, SiGe, SiC or SiO₂, and no other material's, passivant's or step's energy was checked. r²SCAN's anharmonic X–H stretches were on average 2.6% from 12 measured ones, some of them on free surfaces. That failed our check, as it did no better between like cases than predicting no change. Against 10 measured levels of dangling bonds at Si and SiC under SiO₂, HSE06 was 0.58 eV off on average (28% of the gap). That failed our check, as it did no better between like cases than predicting no change. On Si its +1/0 levels were on average 0.31 eV too low (28%), and its 0/−1 levels 0.13 eV too high (12%). On SiC those of a C adatom over a second-layer C, which may not be the measured centre, were 2.01 eV too high (62%). On the hollow site, which was tried afterwards, its +1/0 level was 0.43 eV too low (13%), and its 0/−1 level 0.92 eV too high (28%). Against 46 measured levels of main-group defects in bulk crystals, placed in the middle of such stacks' channels, HSE06 gave a value for 43, and was 0.13 eV off on average (7% of the gap). That missed our marks, but beat predicting no change between like cases. Against 24 measured levels of transition metals placed likewise, HSE06 was 0.18 eV off on average (13% of the gap). That passed our check. Against 9 measured levels in insulators, which are less surely assigned, HSE06 gave a value for 7, and was 0.54 eV off on average (8% of the insulator's calculated gap), mostly too low. That missed our marks, but beat predicting no change between like cases. Against 36 measured valence offsets at insulators, HSE06 was 0.73 eV off on average (36% of their size), mostly too low. That missed our marks, but beat predicting no change between like cases. HSE06's isotropic hyperfine couplings were a median of 22% from 9 measured ones. That missed our marks, but beat predicting no change between like cases. For SiO₂ on the polar faces of GaN, the HSE06 barrier for holes from GaN into amorphous SiO₂, at its (0001) face, is 1.16 eV (53%) under the median of 4 laboratories' measurements, which span 1.4 eV. For SiO₂ on the polar faces of GaN, the HSE06 barrier for holes from GaN into amorphous SiO₂, at its (000-1) face, is 1.60 eV (60%) under the median of 2 laboratories' measurements, which span 1.1 eV. For SiO₂ on the polar faces of GaN, the HSE06 barrier for electrons from GaN into amorphous SiO₂, at its (0001) face, is 0.31 eV (11%) over one laboratory's measurement. For SiO₂ on the polar faces of GaN, the HSE06 barrier for electrons from GaN into amorphous SiO₂, at its (000-1) face, is 1.10 eV (52%) over one laboratory's measurement."], "members": [{"member": "2 F", "note": "At mid-gap HSE06 has the charge +2 when bare, and 0 with the passivant. Bare: In HSE06's charge +1 the stack has rebonded well beyond the defect, and an atom over 5 Å away has moved by over 1 Å. Its energy and levels include that rearrangement.", "HSE06": 10.94, "HISS": 11.43, "r²SCAN": 11.62}, {"member": "2 H", "note": "At mid-gap HSE06 has the charge +2 when bare, and 0 with the passivant. In HSE06's charge +4 the passivant has left the vacancy's neighbours, and bonds only to O224 and O216. The vacancy has itself moved or spread, so that charge's energies and levels include a rearrangement, which the bare defect's may lack. Bare: In HSE06's charge +1 the stack has rebonded well beyond the defect, and an atom over 5 Å away has moved by over 1 Å. Its energy and levels include that rearrangement. With the passivant: In HSE06's charge +4 every held start rebonded, so that the defect left the site at which it was made, or spread into the glass. A level to a charge that stayed includes that rearrangement, which needn't be undone when the carrier returns. With the passivant: In HSE06 these atoms have left their sites in the clean stack, by up to 3.1 Å: in charge +2, Si203 and O224; in charge 0, Si203. The energies and levels of such a charge include that rearrangement."}, {"member": "F", "note": "At mid-gap HSE06 has the charge +2 when bare, and +1 with the passivant. Bare: In HSE06's charge +1 the stack has rebonded well beyond the defect, and an atom over 5 Å away has moved by over 1 Å. Its energy and levels include that rearrangement.", "HISS": 6.25, "r²SCAN": 6.2}, {"member": "H", "note": "At mid-gap HSE06 has the charge +2 when bare, and +1 with the passivant. In HSE06's charge +3 the passivant has left the vacancy's neighbours, and bonds only to O224. The vacancy has itself moved or spread, so that charge's energies and levels include a rearrangement, which the bare defect's may lack. Bare: In HSE06's charge +1 the stack has rebonded well beyond the defect, and an atom over 5 Å away has moved by over 1 Å. Its energy and levels include that rearrangement. With the passivant: In HSE06's charge +3 every held start rebonded, so that the defect left the site at which it was made, or spread into the glass. A level to a charge that stayed includes that rearrangement, which needn't be undone when the carrier returns. With the passivant: In charge +3 the atoms ended in different forms in HSE06 and r²SCAN, so part of their difference is one of structure.", "HSE06": 3.0}]}, {"quantity": "the energy that passivation takes up, in eV, with atoms exchanged with their elements and the Fermi level at mid-gap in GaN", "methods_and_checks": ["Plane-wave PAW DFT, with waves that fade out about a cutoff of 510 eV and end at 561, the one k-point (¼, ¼, ¼) and 0.01 eV of Gaussian smearing. The meta-GGA r²SCAN and the screened hybrid HSE06 each relaxed all the atoms, at a fixed lattice. The learned potential PET-MAD proposed the forms. Each defect is in its lowest held charge, and a group such as OH is whole unless a note says otherwise. A layer's band edges are calculated apart, in the same functional on a k-mesh, and lined up by the potential at its inner atoms. They are the bulk material's, and lack a thin layer's confinement, though a monolayer's are those of the lone sheet. A crystal's have r²SCAN's shift from spin–orbit coupling, which nothing else has, and a glass's lie in the tails of its bands. Against 10 measured activation energies of H₂'s reaction with dangling bonds and of the H's loss, with zero-point terms, HSE06 was 0.35 eV off on average (16% of their size). That missed our marks, but beat predicting no change between like cases. The others' mean misses were: HISS 0.36 eV (17%), r²SCAN 0.39 eV (18%). At the Si and Ge of a channel, its barriers counted from H₂ in the gas were on average 0.33 eV too low (21%), and its energies to free an H atom 0.48 eV too high (18%). Some of the measured barriers count from H₂ dissolved in the oxide, which could move that first error by 0.1 eV (6%) either way. Those are all in Si, SiGe, SiC or SiO₂, and no other material's, passivant's or step's energy was checked. r²SCAN's anharmonic X–H stretches were on average 2.6% from 12 measured ones, some of them on free surfaces. That failed our check, as it did no better between like cases than predicting no change. Against 10 measured levels of dangling bonds at Si and SiC under SiO₂, HSE06 was 0.58 eV off on average (28% of the gap). That failed our check, as it did no better between like cases than predicting no change. On Si its +1/0 levels were on average 0.31 eV too low (28%), and its 0/−1 levels 0.13 eV too high (12%). On SiC those of a C adatom over a second-layer C, which may not be the measured centre, were 2.01 eV too high (62%). On the hollow site, which was tried afterwards, its +1/0 level was 0.43 eV too low (13%), and its 0/−1 level 0.92 eV too high (28%). Against 46 measured levels of main-group defects in bulk crystals, placed in the middle of such stacks' channels, HSE06 gave a value for 43, and was 0.13 eV off on average (7% of the gap). That missed our marks, but beat predicting no change between like cases. Against 24 measured levels of transition metals placed likewise, HSE06 was 0.18 eV off on average (13% of the gap). That passed our check. Against 9 measured levels in insulators, which are less surely assigned, HSE06 gave a value for 7, and was 0.54 eV off on average (8% of the insulator's calculated gap), mostly too low. That missed our marks, but beat predicting no change between like cases. Against 36 measured valence offsets at insulators, HSE06 was 0.73 eV off on average (36% of their size), mostly too low. That missed our marks, but beat predicting no change between like cases. HSE06's isotropic hyperfine couplings were a median of 22% from 9 measured ones. That missed our marks, but beat predicting no change between like cases. For SiO₂ on the polar faces of GaN, the HSE06 barrier for holes from GaN into amorphous SiO₂, at its (0001) face, is 1.16 eV (53%) under the median of 4 laboratories' measurements, which span 1.4 eV. For SiO₂ on the polar faces of GaN, the HSE06 barrier for holes from GaN into amorphous SiO₂, at its (000-1) face, is 1.60 eV (60%) under the median of 2 laboratories' measurements, which span 1.1 eV. For SiO₂ on the polar faces of GaN, the HSE06 barrier for electrons from GaN into amorphous SiO₂, at its (0001) face, is 0.31 eV (11%) over one laboratory's measurement. For SiO₂ on the polar faces of GaN, the HSE06 barrier for electrons from GaN into amorphous SiO₂, at its (000-1) face, is 1.10 eV (52%) over one laboratory's measurement."], "members": [{"member": "2 F", "note": "At mid-gap HSE06 has the charge +2 when bare, and 0 with the passivant. Bare: In HSE06's charge +1 the stack has rebonded well beyond the defect, and an atom over 5 Å away has moved by over 1 Å. Its energy and levels include that rearrangement.", "HSE06": -9.39, "HISS": -10.13, "r²SCAN": -9.91}, {"member": "2 H", "note": "At mid-gap HSE06 has the charge +2 when bare, and 0 with the passivant. In HSE06's charge +4 the passivant has left the vacancy's neighbours, and bonds only to O224 and O216. The vacancy has itself moved or spread, so that charge's energies and levels include a rearrangement, which the bare defect's may lack. Bare: In HSE06's charge +1 the stack has rebonded well beyond the defect, and an atom over 5 Å away has moved by over 1 Å. Its energy and levels include that rearrangement. With the passivant: In HSE06's charge +4 every held start rebonded, so that the defect left the site at which it was made, or spread into the glass. A level to a charge that stayed includes that rearrangement, which needn't be undone when the carrier returns. With the passivant: In HSE06 these atoms have left their sites in the clean stack, by up to 3.1 Å: in charge +2, Si203 and O224; in charge 0, Si203. The energies and levels of such a charge include that rearrangement."}, {"member": "F", "note": "At mid-gap HSE06 has the charge +2 when bare, and +1 with the passivant. Bare: In HSE06's charge +1 the stack has rebonded well beyond the defect, and an atom over 5 Å away has moved by over 1 Å. Its energy and levels include that rearrangement."}, {"member": "H", "note": "At mid-gap HSE06 has the charge +2 when bare, and +1 with the passivant. In HSE06's charge +3 the passivant has left the vacancy's neighbours, and bonds only to O224. The vacancy has itself moved or spread, so that charge's energies and levels include a rearrangement, which the bare defect's may lack. Bare: In HSE06's charge +1 the stack has rebonded well beyond the defect, and an atom over 5 Å away has moved by over 1 Å. Its energy and levels include that rearrangement. With the passivant: In HSE06's charge +3 every held start rebonded, so that the defect left the site at which it was made, or spread into the glass. A level to a charge that stayed includes that rearrangement, which needn't be undone when the carrier returns. With the passivant: In charge +3 the atoms ended in different forms in HSE06 and r²SCAN, so part of their difference is one of structure."}]}, {"quantity": "the level +1/0 with the passivant, in eV over the valence edge of GaN", "methods_and_checks": ["Plane-wave PAW DFT, with waves that fade out about a cutoff of 510 eV and end at 561, the one k-point (¼, ¼, ¼) and 0.01 eV of Gaussian smearing. The meta-GGA r²SCAN and the screened hybrid HSE06 each relaxed all the atoms, at a fixed lattice. The learned potential PET-MAD proposed the forms. Each defect is in its lowest held charge, and a group such as OH is whole unless a note says otherwise. A layer's band edges are calculated apart, in the same functional on a k-mesh, and lined up by the potential at its inner atoms. They are the bulk material's, and lack a thin layer's confinement, though a monolayer's are those of the lone sheet. A crystal's have r²SCAN's shift from spin–orbit coupling, which nothing else has, and a glass's lie in the tails of its bands. Against 10 measured activation energies of H₂'s reaction with dangling bonds and of the H's loss, with zero-point terms, HSE06 was 0.35 eV off on average (16% of their size). That missed our marks, but beat predicting no change between like cases. The others' mean misses were: HISS 0.36 eV (17%), r²SCAN 0.39 eV (18%). At the Si and Ge of a channel, its barriers counted from H₂ in the gas were on average 0.33 eV too low (21%), and its energies to free an H atom 0.48 eV too high (18%). Some of the measured barriers count from H₂ dissolved in the oxide, which could move that first error by 0.1 eV (6%) either way. Those are all in Si, SiGe, SiC or SiO₂, and no other material's, passivant's or step's energy was checked. r²SCAN's anharmonic X–H stretches were on average 2.6% from 12 measured ones, some of them on free surfaces. That failed our check, as it did no better between like cases than predicting no change. Against 10 measured levels of dangling bonds at Si and SiC under SiO₂, HSE06 was 0.58 eV off on average (28% of the gap). That failed our check, as it did no better between like cases than predicting no change. On Si its +1/0 levels were on average 0.31 eV too low (28%), and its 0/−1 levels 0.13 eV too high (12%). On SiC those of a C adatom over a second-layer C, which may not be the measured centre, were 2.01 eV too high (62%). On the hollow site, which was tried afterwards, its +1/0 level was 0.43 eV too low (13%), and its 0/−1 level 0.92 eV too high (28%). Against 46 measured levels of main-group defects in bulk crystals, placed in the middle of such stacks' channels, HSE06 gave a value for 43, and was 0.13 eV off on average (7% of the gap). That missed our marks, but beat predicting no change between like cases. Against 24 measured levels of transition metals placed likewise, HSE06 was 0.18 eV off on average (13% of the gap). That passed our check. Against 9 measured levels in insulators, which are less surely assigned, HSE06 gave a value for 7, and was 0.54 eV off on average (8% of the insulator's calculated gap), mostly too low. That missed our marks, but beat predicting no change between like cases. Against 36 measured valence offsets at insulators, HSE06 was 0.73 eV off on average (36% of their size), mostly too low. That missed our marks, but beat predicting no change between like cases. HSE06's isotropic hyperfine couplings were a median of 22% from 9 measured ones. That missed our marks, but beat predicting no change between like cases. For SiO₂ on the polar faces of GaN, the HSE06 barrier for holes from GaN into amorphous SiO₂, at its (0001) face, is 1.16 eV (53%) under the median of 4 laboratories' measurements, which span 1.4 eV. For SiO₂ on the polar faces of GaN, the HSE06 barrier for holes from GaN into amorphous SiO₂, at its (000-1) face, is 1.60 eV (60%) under the median of 2 laboratories' measurements, which span 1.1 eV. For SiO₂ on the polar faces of GaN, the HSE06 barrier for electrons from GaN into amorphous SiO₂, at its (0001) face, is 0.31 eV (11%) over one laboratory's measurement. For SiO₂ on the polar faces of GaN, the HSE06 barrier for electrons from GaN into amorphous SiO₂, at its (000-1) face, is 1.10 eV (52%) over one laboratory's measurement."], "members": [{"member": "F", "note": "Bare: In HSE06's charge +1 the stack has rebonded well beyond the defect, and an atom over 5 Å away has moved by over 1 Å. Its energy and levels include that rearrangement.", "HSE06": 3.4, "HISS": 3.89, "TASK": 2.84, "r²SCAN": 2.8}, {"member": "H", "note": "In HSE06 these two charges are never the lowest together. In HSE06's charge +3 the passivant has left the vacancy's neighbours, and bonds only to O224. The vacancy has itself moved or spread, so that charge's energies and levels include a rearrangement, which the bare defect's may lack. Bare: In HSE06's charge +1 the stack has rebonded well beyond the defect, and an atom over 5 Å away has moved by over 1 Å. Its energy and levels include that rearrangement. With the passivant: In HSE06's charge +3 every held start rebonded, so that the defect left the site at which it was made, or spread into the glass. A level to a charge that stayed includes that rearrangement, which needn't be undone when the carrier returns. With the passivant: In charge +3 the atoms ended in different forms in HSE06 and r²SCAN, so part of their difference is one of structure.", "HISS": 3.45, "TASK": 2.91, "r²SCAN": 2.67}]}]}